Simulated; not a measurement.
{"formula": "La4AuGa3", "space_group": "Pmm2", "property": "relaxed structure and formation energy", "method": {"name": "r²SCAN", "program": "our DFT code", "known_error": "On alloys and other crystals with few anions or none in our tests, it missed measured formation enthalpies by 0.05 eV per atom and volumes by 1.5% on average. Its competing phases and elements may have used any of our builds. Put on one zero, their energies agreed within 0.13 meV per atom in nine of ten, but about one magnetic run in fifty ended in another state."}, "notes": ["A learned potential took the relaxation's first steps, and DFT finished it. No distortion of lower symmetry was looked for, except any that an order of spins or orbitals brings, so the crystal may be unstable against one.", "The values with spin–orbit coupling rest on a further run, with no atom moved. All the others leave it out. In our tests on six compounds, our DFT code and VASP differed by 0.01 eV per atom on average in the coupling's effect on the formation energy.", "The hull is built from a list of measured and predicted phases of these elements, in the same method. Most of those were relaxed by a learned potential and then loosely by DFT, which in a few left the potential's cell as it was.", "In our tests the cohesive energies of 22 transition metals missed by 0.4 eV per atom on average, and a compound carries its elements' errors in proportion.", "The states at the Fermi level are averaged over about 0.1 eV.", "A label such as La1 counts that element's sites, in the structure's order.", "The formation energy is relative to double hcp La, fcc Au and α-Ga.", "Our list of phases has no other structure of this formula, so none was compared."], "structure": {"cell": {"a": 4.364, "b": 4.53, "c": 11.306}, "sites": [["La", "1a", 0, 0, 0], ["La", "1b", 0, 0.5, 0.4979], ["La", "1c", 0.5, 0, 0.279], ["La", "1d", 0.5, 0.5, 0.7748], ["Au", "1a", 0, 0, 0.7155], ["Ga", "1b", 0, 0.5, 0.2061], ["Ga", "1c", 0.5, 0, 0.5641], ["Ga", "1d", 0.5, 0.5, 0.0705]], "relaxed_in": "r²SCAN", "before_relaxation": {"source": "a calculated one from the Alexandria database", "space_group": "Pmm2", "cell": {"a": 4.387, "b": 4.5, "c": 11.341}, "sites": [["La", "1a", 0, 0, 0], ["La", "1b", 0, 0.5, 0.4988], ["La", "1c", 0.5, 0, 0.2831], ["La", "1d", 0.5, 0.5, 0.7803], ["Au", "1a", 0, 0, 0.7166], ["Ga", "1b", 0, 0.5, 0.2095], ["Ga", "1c", 0.5, 0, 0.566], ["Ga", "1d", 0.5, 0.5, 0.0706]]}}, "values": {"formation_energy_eV_per_atom": -0.699, "energy_above_hull_meV_per_atom": 44, "cohesive_energy_eV_per_atom": 4.16, "band_gap_eV": 0.0, "states_at_fermi_level_per_eV_per_atom": 0.81, "unenhanced_sommerfeld_coefficient_mJ_per_K2_per_mol_of_atoms": 1.91, "density_g_per_cm3": 7.14, "volume_Å3_per_atom": 27.94, "magnetic_order": "none", "formation_energy_with_spin_orbit_eV_per_atom": -0.711, "band_gap_with_spin_orbit_eV": 0.0, "states_at_fermi_level_with_spin_orbit_per_eV_per_atom": 0.82, "dimensions_of_bonding": 3, "is_polar": true, "nearest_neighbours_Å": {"Ga–Ga": 2.67, "Au–Ga": 2.77, "La–Au": 3.22, "La–Ga": 3.22}, "neighbours": {"La1": "1 Au at 3.22 Å, 6 Ga (4 at 3.24 and 2 at 3.25 Å) and 6 La (2 at 3.84 and 4 at 4.05 Å)", "La2": "5 Ga (4 at 3.23 and 1 at 3.30 Å), 2 Au at 3.34 Å and 6 La (2 at 3.82 and 4 at 4.00 Å)", "La3": "7 Ga (1 at 3.22, 4 at 3.25 and 2 at 3.27 Å) and 6 La (2 at 3.84 and 4 at 4.00 Å)", "La4": "4 Au at 3.22 Å, 3 Ga (2 at 3.29 and 1 at 3.34 Å) and 6 La (2 at 3.82 and 4 at 4.05 Å)", "Au": "2 Ga at 2.77 Å (104° apart) and 7 La (5 at 3.22 and 2 at 3.34 Å)", "Ga1 and Ga3": "2 Ga at 2.67 Å (110° apart) and 7 La at 3.24 to 3.34 Å", "Ga2": "2 Au at 2.77 Å (104° apart) and 7 La (1 at 3.22, 4 at 3.23 and 2 at 3.29 Å)"}, "lowest_mixture_of_other_formulas": [{"formula": "LaGa", "space_group": "Cmcm", "share_of_atoms": 0.75, "formation_energy_eV_per_atom": -0.69, "structure_is_from": "the Materials Project"}, {"formula": "LaAu", "space_group": "Cmcm", "share_of_atoms": 0.25, "formation_energy_eV_per_atom": -0.9, "structure_is_from": "the Materials Project"}], "energy_above_that_mixture_meV_per_atom": 44}, "notes_on_the_results": {"notes": ["No lower state came from starting with parallel or opposed spins. The first, coarse run had moments, which died in the relaxation."]}, "run_times": {"relaxation_and_ground_state": ["The learned potential PET-MAD, first guess at the structure, which DFT may not use (8 atoms): 11 s on 4 vCPUs (AMD EPYC).", "Our DFT code, r²SCAN single point, 9 runs (8 atoms): from 15 s (168 k-points, light settings) to 49 s (168 k-points, spin-polarised, light settings) on 4 vCPUs (AMD EPYC), summing to 5.0 min.", "Our DFT code, r²SCAN single point, 4 runs (16 atoms, spin-polarised, light settings): from 30 s (72 k-points) to 49 s (84 k-points) on 16 vCPUs (AMD EPYC), summing to 2.8 min.", "Our DFT code, r²SCAN relaxation, 2 runs (8 atoms, 196 k-points, spin-polarised, 7 steps): 63 to 70 s each on 16 vCPUs (AMD EPYC).", "Our DFT code, r²SCAN single point with band energies (8 atoms, 196 k-points, bands at 186 k-points): 15 s on 16 vCPUs (AMD EPYC).", "Our DFT code, r²SCAN single point with density of states (8 atoms, 96 k-points, 768-point k-mesh for the density of states): 16 s on 16 vCPUs (AMD EPYC).", "Our DFT code, r²SCAN+SOC single point with density of states (8 atoms, 96 k-points, 768-point k-mesh for the density of states): 57 s on 16 vCPUs (AMD EPYC).", "Together these used 2.1 vCPU-hours."]}}